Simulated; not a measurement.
{"property": "cleavage", "host": "Sb", "host_structure": "A7", "plane": "(1 0 -1 1)", "series": ["The cleavage of A7 Sb", "The cleavage of A7 crystals on (1 0 -1 1)"], "definition": "The work of separation is the energy to part the crystal at a cut, per unit area, and so is the sum of the two new faces' energies. The rigid one moves the two sides apart with no atom relaxed, and the traction is its slope with the opening. The cut is the one with the lowest relaxed work that was found in the plane's own cell, and the lowest work also counts any wider cell that was searched. Griffith's toughness is the stress intensity at which a sharp mode-I crack on this plane releases the lowest work, by anisotropic elasticity in plane strain. It is given as a range over the directions of the crack's front. It leaves out lattice trapping and plastic flow, so a ductile metal's real toughness is far higher. The z axis is the plane's normal, so a slab's upper face is (1 0 -1 1).", "method": "r²SCAN in VASP 6.6.1 (a patched build), on 10 atoms that are 17.9 Å thick, in a cell of 4.34 × 4.62 Å at 62°, with about 12.5 Å of vacuum once they're apart. The learned potential PET-MAD ranked 2 cuts of the plane's own cell, and searched the lowest for other forms, in 34 relaxations from shakes and bursts of heat. It searched 2 doubled cells and the 2×2 one likewise, for reconstructions and stepped cuts, in 383 more. r²SCAN then relaxed the starts that are listed, and every value and structure here is DFT's. No atom was added or removed, and a reconstruction of a longer period would be missed. Proposed forms in which a layer peels off, or a whole dense plane of a clean face slides onto other sites, were left out, since in a metastable crystal they begin another phase. The slab's middle, with 2 of its atoms, was held as in the crystal. The rest was relaxed on 64 k-points, and the energy is on 169 k-points, with Methfessel–Paxton smearing of 0.16 eV and, where its faces differ, a dipole correction. A relaxation had that only if the slab has a gap and its two vacuum levels differ by over 1 eV. The closed cell has the same points in the plane, and its cut was opened by lengthening its third vector, with fewer points along that as it opens, which can move the curve's tail by up to 3% of the work. All values are from plane waves to 600 eV and the PAW dataset Sb_d_GW. Stresses were corrected for the basis's Pulay stress. The clean cells were run without spin. PBEsol, RPBE and r²SCAN+rVV10 repeated the key energies, and the traction at r²SCAN's peak, as single points on its structures, strained to their own lattices, but for r²SCAN+rVV10, which is on r²SCAN's. The other functionals had the starting moments of r²SCAN's magnetic states, and tried no others. Bader's charges are from critic2. Neighbours are listed out to 3.57 Å, or to 1.22 times the nearest one's distance if that is more, and gaps are those on the k-mesh. There is no spin–orbit coupling, zero-point motion or temperature.", "known_errors": "The main method missed its check against published measurements, most of them taken from abstracts or at second hand: Griffith's toughness was off by 64% (1.3 MPa√m) at the median of 12 measured planes of metallic crystals, and too low in 9, as plastic flow adds to the real one, and the order was right in 60% of the pairs whose measurements differ by over 30%. The plane of lowest toughness was one that is seen to cleave most readily in 36 of 47 crystals. In a sample of planes, a finer k-mesh or a thicker slab moved the work by under 1%, but by 3% where a face reconstructs deeply. Single points in a second code, our DFT code, on the same structures gave most works within 2%, and all within about 4%. With dispersion a slab still attracts its images: twice the vacuum raised such functionals' works by up to 0.013 J/m², which is 3% of a layered crystal's. A harder search of the wider cells was then added wherever a wider form competes, except in metallic elements, but such a plane may have a still lower one. The traction is that of the cut of the lowest rigid work, and on the learned potential another cut's peak is over 10% lower in 4% of planes.", "doubts": ["Some of these results are doubtful; see the notes after them."], "rigid_work_of_separation_J_per_m2": {"r2SCAN": 1.224, "PBEsol": 1.28, "RPBE": 0.944, "r2SCAN+rVV10": 1.514}, "relaxed_work_of_separation_J_per_m2": {"r2SCAN": 0.878, "PBEsol": 0.868, "RPBE": 0.682, "r2SCAN+rVV10": 1.205}, "relaxed_work_of_separation_in_a_wider_cell_J_per_m2": {"r2SCAN": 0.722, "RPBE": 0.353, "r2SCAN+rVV10": 1.069}, "agreement_on_the_lowest_work": "The methods span 0.716 J/m², or 95% of their mean size.", "peak_traction_GPa": {"r2SCAN": 7.53, "PBEsol": 8.31, "RPBE": 5.77, "r2SCAN+rVV10": 8.26}, "agreement_on_the_traction": "The methods span 2.54 GPa, or 34% of their mean size.", "opening_at_the_peak_r2SCAN_ang": 0.68, "Griffith_toughness_r2SCAN_MPa_sqrt_m": [0.21, 0.228], "stiffness_along_the_normal_r2SCAN_GPa": 75, "cut": {"bonds_broken_in_the_cell": "1 Sb–Sb of 2.92 Å, 2 Sb–Sb of 3.45 Å", "outermost_atoms": "1 Sb on both faces", "gap_between_its_atomic_planes_ang": 1.92, "bonds_broken_per_nm2": 17.0, "rigid_work_per_broken_bond_r2SCAN_eV": 0.45}, "perfect_crystal_r2SCAN": {"space_group": "R-3m (166)", "conventional_cell_to_which_the_indices_refer": {"a_ang": 4.343, "c_ang": 11.626, "gamma": 120.0}, "atoms": [{"element": "Sb", "neighbours_ang": "3 Sb at 2.925, 3 Sb at 3.451", "bader_charge_e": 0.0}]}, "rigid_opening_r2SCAN": {"columns": ["opening_ang", "energy_J_per_m2", "traction_GPa"], "rows": ["0 | 0.0 | -0.03", "0.15 | 0.027 | 3.34", "0.3 | 0.095 | 5.66", "0.45 | 0.19 | 6.91", "0.6 | 0.298 | 7.44", "0.68 | 0.358 | 7.53", "0.8 | 0.448 | 7.39", "1.05 | 0.623 | 6.52", "1.4 | 0.822 | 4.8", "1.9 | 1.003 | 2.78", "2.6 | 1.139 | 1.22", "3.6 | 1.206 | 0.27", "apart | 1.224 | –"]}, "starts_on_the_coarser_mesh_r2SCAN": [{"start": "the rigid cut", "work_J_per_m2": 0.88, "ended": "as the one given"}, {"start": "a shake of the best", "work_J_per_m2": 0.88}, {"start": "the potential's lowest", "cells": 4, "cut": "another, which is stepped", "work_J_per_m2": 0.72, "ended": "as the one given"}], "relaxed_slab_r2SCAN": {"work_function_eV": 4.64, "outermost_atoms_of_either_face": [{"element": "Sb", "depth_ang": 0.0, "moved_outwards_ang": 0.17, "moved_sideways_ang": 0.28, "neighbours_ang": "2 Sb at 2.914, 1 Sb at 3.135", "bader_charge_e": -0.02}, {"element": "Sb", "depth_ang": 1.45, "moved_outwards_ang": 0.38, "moved_sideways_ang": 0.04, "neighbours_ang": "2 Sb at 2.914, 1 Sb at 3.135, 1 Sb at 3.219", "bader_charge_e": 0.01}], "structure": {"cell_ang": [[4.343, 0.0, 0.0], [2.172, 4.073, 0.0], [0.0, 0.0, 28.5]], "atoms_ang": ["Sb 0.000 -8.218 6.079", "Sb 2.172 -1.366 7.528", "Sb 2.172 -7.221 9.790", "Sb 4.343 -0.308 11.272", "Sb 4.343 -6.186 13.408", "Sb 6.515 0.914 15.064", "Sb 6.515 -4.963 17.200", "Sb 8.687 1.950 18.681", "Sb 8.687 -3.906 20.943", "Sb 10.858 2.947 22.393"]}}, "slab_in_the_wider_cell_r2SCAN": {"cell": "8.69 × 9.23 Å at 62°", "sort": "a stepped cut, which shares the atoms otherwise between the sides", "work_function_eV": 4.15, "outermost_atoms_of_either_face": [{"element": "Sb", "depth_ang": 0.0, "neighbours_ang": "2 Sb at 2.891, 1 Sb at 2.968", "bader_charge_e": -0.03}, {"element": "Sb", "depth_ang": 0.96, "neighbours_ang": "1 Sb at 2.869, 1 Sb at 2.888, 1 Sb at 2.938", "bader_charge_e": -0.01}, {"element": "Sb", "depth_ang": 2.39, "neighbours_ang": "1 Sb at 2.902, 1 Sb at 2.915, 1 Sb at 2.968, 1 Sb at 3.429", "bader_charge_e": -0.01}], "structure": {"cell_ang": [[8.687, 0.0, 0.0], [4.343, 8.146, 0.0], [0.0, 0.0, 32.3]], "atoms_ang": ["Sb 1.445 -2.248 7.257", "Sb 5.792 4.132 9.643", "Sb 7.238 -2.248 7.257", "Sb 11.577 4.132 9.643", "Sb 2.267 -7.745 8.218", "Sb 6.591 -2.122 11.766", "Sb 6.416 -7.745 8.218", "Sb 10.779 -2.122 11.766", "Sb 4.341 -0.481 9.863", "Sb 8.685 4.969 13.382", "Sb 8.685 -0.149 10.121", "Sb 13.028 4.968 13.472", "Sb 4.341 -6.028 11.833", "Sb 8.685 -0.958 15.331", "Sb 8.685 -6.345 11.696", "Sb 13.028 -0.958 15.331", "Sb 6.554 0.915 13.414", "Sb 10.856 6.142 16.987", "Sb 10.816 0.915 13.414", "Sb 15.200 6.142 16.987", "Sb 6.513 -5.031 15.331", "Sb 10.816 0.197 18.904", "Sb 10.856 -5.031 15.331", "Sb 15.241 0.197 18.904", "Sb 8.685 2.069 16.987", "Sb 13.028 7.139 20.486", "Sb 13.028 2.069 16.987", "Sb 17.371 7.457 20.623", "Sb 8.685 -3.858 18.937", "Sb 13.028 1.593 22.455", "Sb 13.028 -3.856 18.847", "Sb 17.371 1.261 22.198", "Sb 10.779 3.234 20.553", "Sb 15.103 8.856 24.101", "Sb 15.278 3.234 20.553", "Sb 19.640 8.856 24.101", "Sb 11.577 -3.021 22.676", "Sb 15.924 3.360 25.062", "Sb 14.479 -3.021 22.676", "Sb 18.818 3.360 25.062"]}}, "notes_on_the_results": {"doubts": ["The narrow slab's relaxation reaches its held middle, whose bonds changed by up to 6.5% and whose forces reach 0.6 eV/Å. So a thicker slab may give a lower work."]}, "run_times": ["r²SCAN relaxation of the crystal, in VASP (2 atoms): 764 s on 16 vCPUs (AMD EPYC).", "a search of cuts and their faces on the learned potential PET-MAD (10 atoms): 73 s on 16 vCPUs (AMD EPYC).", "r²SCAN relaxation of a slab, in VASP (10 atoms): 2,285 s on 16 vCPUs (Intel Xeon).", "r²SCAN relaxation of a slab, from a shake, in VASP (10 atoms): 1,896 s on 16 vCPUs (AMD EPYC).", "r²SCAN single point of the closed cell, in VASP (10 atoms): 1,153 s on 16 vCPUs (AMD EPYC).", "r²SCAN single point of a slab, in VASP, 2 runs (10 atoms): 995 to 1,103 s each on 16 vCPUs (AMD EPYC).", "r²SCAN single point of a partly opened cut, in VASP, 11 runs (10 atoms): 755 to 2,269 s each on 16 vCPUs (AMD EPYC, Intel Xeon).", "PBEsol relaxation of the crystal, in VASP (2 atoms): 199 s on 16 vCPUs (AMD EPYC).", "PBEsol single point of the closed cell, in VASP (10 atoms): 331 s on 16 vCPUs (AMD EPYC).", "PBEsol single point of a slab, in VASP, 2 runs (10 atoms): 389 to 422 s each on 16 vCPUs (AMD EPYC).", "PBEsol single point of a partly opened cut, in VASP (10 atoms): 435 s on 16 vCPUs (Intel Xeon).", "RPBE relaxation of the crystal, in VASP (2 atoms): 324 s on 16 vCPUs (AMD EPYC).", "RPBE single point of the closed cell, in VASP (10 atoms): 379 s on 16 vCPUs (Intel Xeon).", "RPBE single point of a slab, in VASP, 2 runs (10 atoms): 400 to 489 s each on 16 vCPUs (AMD EPYC, Intel Xeon).", "RPBE single point of a partly opened cut, in VASP (10 atoms): 1,489 s on 16 vCPUs (AMD EPYC).", "r²SCAN+rVV10 single point of the closed cell, in VASP (10 atoms): 1,140 s on 16 vCPUs (AMD EPYC).", "r²SCAN+rVV10 single point of a slab, in VASP, 2 runs (10 atoms): 856 to 1,014 s each on 16 vCPUs (AMD EPYC).", "r²SCAN+rVV10 single point of a partly opened cut, in VASP (10 atoms): 1,337 s on 16 vCPUs (AMD EPYC).", "a search of faces in a wider cell on the learned potential PET-MAD, 3 runs (20 to 40 atoms): 130 to 448 s each on 16 vCPUs (AMD EPYC, Intel Xeon).", "r²SCAN relaxation of a slab, in VASP, 2 runs (40 atoms): 2,612 to 11,472 s each on 32 vCPUs (Intel Xeon).", "r²SCAN single point of a slab, in VASP, 2 runs (40 atoms): 6,958 to 21,901 s each on 32 vCPUs (AMD EPYC).", "PBEsol single point of a slab, in VASP, 2 runs (40 atoms): 9,054 to 19,047 s each on 32 vCPUs (AMD EPYC, Intel Xeon).", "RPBE single point of a slab, in VASP, 2 runs (40 atoms): 6,842 to 9,514 s each on 32 vCPUs (AMD EPYC).", "r²SCAN+rVV10 single point of a slab, in VASP, 2 runs (40 atoms): 5,571 to 14,828 s each on 32 vCPUs (AMD EPYC).", "r²SCAN phonons and stiffness of the unstrained crystal, in VASP (32 atoms): 14,512 s on 32 vCPUs (AMD EPYC)."]}